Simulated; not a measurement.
{"title": "Ir dissolved in RhAl", "series": ["Guests in RhAl, on the Al site", "Guests in RhAl, on the Rh site", "Ir in intermetallic compounds, on a host atom's site"], "method": "Plane-wave PAW DFT in our DFT code, in a neutral periodic cell of the ideal crystal, of fixed size, at 0 K, with no zero-point energy or spin–orbit coupling. The learned potential PET-OMat-S 1.0 proposed starting structures, and gives none of the values. r²SCAN relaxed them with quicker settings: a 2×2×2 k-mesh, a smearing of 0.2 eV, coarser grids, larger cores for a host's late metals, and plane waves that fade out around 390 eV. r²SCAN's energies are single points at those structures, on a 8×8×8 mesh (interpolated from a coarser one) with that cutoff at 570 eV and a search for lower electronic and magnetic states, and are extrapolated from a smearing of 0.1 eV to none. PBEsol, RPBE and optB86b-vdW gave single points on the coarse mesh, with spin only where r²SCAN has moments and with those structures stretched to each one's own lattice, and take r²SCAN's correction for the mesh.", "definitions": "A solution energy is that of putting one guest atom in the crystal, and is positive where that costs energy. The guest comes from face-centred cubic Ir. A removed host atom goes to a reservoir at either of two limits. Each is where the host meets that pure element (face-centred cubic Rh; face-centred cubic Al) or, if that comes first, where the other element's vacancies cost nothing. Each method has its own limits, which are named as in r²SCAN. These are outer bounds, which ignore antisites, the host's other compounds and any that the guest would form. A relaxation volume is by how much the defect would swell a free crystal, from the cell's pressure. The strain energy is roughly what that swelling would take off the solution energy, and hasn't been taken off. A route's highest saddle includes the making of any vacancy, and so is its activation energy in equilibrium, along its easiest direction. Routes and sites that aren't listed aren't compared, and may be lower.", "known_errors": "These solution energies haven't been checked against measurements. In compounds, activation energies were on average 51% off the measured ones, and 9 of 10 were too high. That misses our mark for the values. In tests, a final mesh 1.6 times as dense moved 9 solution energies by 0.03 eV on average (0.9% of their size, and 0.06 eV at most). Cells of twice the size moved 15 solution energies by 0.05 eV on average (1.4% of their size, and 0.19 eV at most). VASP in our DFT code's place moved 9 solution energies by 0.01 eV on average (0.3% of their size, and 0.03 eV at most).", "doubts": ["Some of these results are doubtful; see the notes after them."], "host": {"name": "RhAl", "structure": "CsCl type", "space_group": "Pm-3m (221)", "r²SCAN lattice constants, Å": [2.979, 2.979, 2.979], "r²SCAN bulk modulus, GPa": 213, "supercell": "108 sites, at least 12.64 Å from their images", "formation energy, eV per atom": {"r²SCAN": -1.16, "PBEsol": -1.09, "RPBE": -1.06, "optB86b-vdW": -1.07}, "r²SCAN mean Bader charges, e": {"Rh": -2.14, "Al": 2.14}, "r²SCAN chemical potentials, in eV from the pure elements'": {"Rh-rich (where Al vacancies cost nothing)": {"Rh": -0.2, "Al": -2.13}, "Al-rich (where Rh vacancies cost nothing)": {"Rh": -1.99, "Al": -0.34}}}, "sites": {"on the Rh site": {"solution energy, eV": {"against pure Rh": {"r²SCAN": 0.24, "PBEsol": 0.31, "RPBE": 0.27, "optB86b-vdW": 0.27}, "Rh-rich (where Al vacancies cost nothing)": {"r²SCAN": 0.04, "PBEsol": 0.31, "RPBE": 0.03, "optB86b-vdW": 0.15}, "Al-rich (where Rh vacancies cost nothing)": {"r²SCAN": -1.75, "PBEsol": -1.63, "RPBE": -1.55, "optB86b-vdW": -1.58}}, "agreement": "r²SCAN, PBEsol, RPBE and optB86b-vdW put its value against pure Rh from 0.24 to 0.31 eV, a spread of 29% of r²SCAN's value.", "in r²SCAN": {"guest's nearest atoms' distances, Å": {"Al": [2.58, 2.58, 2.58, 2.58, 2.58, 2.59, 2.59, 2.59], "Rh": [2.98, 2.98, 2.98, 2.98, 2.98, 2.98]}, "guest's Bader charge, e": -2.81, "guest's Bader volume, Å³": 24.8, "guest's moment, μB": 0.0, "relaxation volume, Å³": 0.5, "those distances in the perfect crystal, Å": {"Al": [2.58, 2.58, 2.58, 2.58, 2.58, 2.58, 2.58, 2.58], "Rh": [2.98, 2.98, 2.98, 2.98, 2.98, 2.98]}, "guest's distance from the site, Å": 0.0, "largest move of a host atom, Å": 0.01, "strain energy of the fixed cell, eV": 0.0, "atoms around the guest (x y z from it, Å)": "Al -1.49 -1.49 1.49; Al -1.49 -1.49 -1.49; Al 1.49 -1.49 -1.49; Al 1.49 -1.49 1.49; Al -1.49 1.49 1.49; Al -1.49 1.49 -1.49; Al 1.49 1.49 1.49; Al 1.49 1.49 -1.49; Rh 0.00 -2.98 0.00; Rh -2.98 0.00 0.00; Rh 0.00 0.00 2.98; Rh 0.00 0.00 -2.98; Rh 2.98 0.00 0.00; Rh 0.00 2.98 0.00"}}, "on the Al site": {"solution energy, eV": {"against pure Al": {"r²SCAN": 3.42, "PBEsol": 3.27, "RPBE": 3.03, "optB86b-vdW": 3.13}, "Rh-rich (where Al vacancies cost nothing)": {"r²SCAN": 1.29, "PBEsol": 1.1, "RPBE": 1.14, "optB86b-vdW": 1.11}, "Al-rich (where Rh vacancies cost nothing)": {"r²SCAN": 3.08, "PBEsol": 3.03, "RPBE": 2.72, "optB86b-vdW": 2.84}}, "agreement": "r²SCAN, PBEsol, RPBE and optB86b-vdW put its value against pure Al from 3.03 to 3.42 eV, a spread of 11% of r²SCAN's value.", "in r²SCAN": {"guest's nearest atoms' distances, Å": {"Rh": [2.66, 2.66, 2.66, 2.66, 2.66, 2.66, 2.66, 2.66], "Al": [2.9, 2.91, 2.91, 2.92, 2.92, 2.92]}, "guest's Bader charge, e": -0.76, "guest's Bader volume, Å³": 17.3, "guest's moment, μB": 0.0, "relaxation volume, Å³": 3.7, "those distances in the perfect crystal, Å": {"Rh": [2.58, 2.58, 2.58, 2.58, 2.58, 2.58, 2.58, 2.58], "Al": [2.98, 2.98, 2.98, 2.98, 2.98, 2.98]}, "guest's distance from the site, Å": 0.0, "largest move of a host atom, Å": 0.08, "strain energy of the fixed cell, eV": 0.01, "atoms around the guest (x y z from it, Å)": "Rh -1.54 -1.53 1.53; Rh 1.54 -1.53 -1.53; Rh -1.53 1.54 1.53; Rh -1.54 -1.53 -1.53; Rh 1.54 -1.54 1.53; Rh -1.53 1.54 -1.53; Rh 1.54 1.54 -1.53; Rh 1.54 1.54 1.53; Al 0.00 0.00 2.90; Al 0.00 0.00 -2.91; Al 0.00 -2.91 0.00; Al -2.92 0.00 0.00; Al 2.92 0.00 0.00; Al 0.00 2.92 0.00"}}}, "compared": {"Rh-rich (where Al vacancies cost nothing)": {"lowest of these sites": {"r²SCAN": "Rh site", "PBEsol": "Rh site", "RPBE": "Rh site", "optB86b-vdW": "Rh site"}, "each route's highest saddle over the guest on its lowest site, eV": {"by Rh vacancies": {"r²SCAN": 6.09, "PBEsol": 6.11, "RPBE": 5.36, "optB86b-vdW": 5.68}, "by Al vacancies": {"r²SCAN": 3.33, "PBEsol": 2.85, "RPBE": 2.96, "optB86b-vdW": 2.84}}, "lowest of these routes": {"r²SCAN": "by Al vacancies", "PBEsol": "by Al vacancies", "RPBE": "by Al vacancies", "optB86b-vdW": "by Al vacancies"}}, "Al-rich (where Rh vacancies cost nothing)": {"lowest of these sites": {"r²SCAN": "Rh site", "PBEsol": "Rh site", "RPBE": "Rh site", "optB86b-vdW": "Rh site"}, "each route's highest saddle over the guest on its lowest site, or in a pair with a vacancy where that lies lower, eV": {"by Rh vacancies": {"r²SCAN": 4.39, "PBEsol": 4.25, "RPBE": 3.86, "optB86b-vdW": 4.03}, "by Al vacancies": {"r²SCAN": 8.77, "PBEsol": 8.73, "RPBE": 7.81, "optB86b-vdW": 8.12}}, "such a pair's depth under the lowest site, with its vacancy paid for and with no clusters, eV": {"on Rh sites": {"r²SCAN": 0.09, "PBEsol": 0.08, "RPBE": 0.09, "optB86b-vdW": 0.09}}, "lowest of these routes": {"r²SCAN": "by Rh vacancies", "PBEsol": "by Rh vacancies", "RPBE": "by Rh vacancies", "optB86b-vdW": "by Rh vacancies"}}}, "notes_on_the_results": {"doubts": ["The route by Al vacancies has doubts, which its own record lists."]}, "run_times": ["r²SCAN relaxation of the perfect supercell, in our DFT code (108 atoms): 87 s on 16 vCPUs (AMD EPYC).", "r²SCAN single points at the full cutoff, on the fine mesh with a search for lower electronic states, and on the coarse mesh, in our DFT code, 3 runs (108 atoms): 49 to 54 s each on one H100.", "single points in PBEsol, RPBE, optB86b-vdW, in our DFT code, 3 runs (108 atoms): 10 to 14 s each on one H100.", "relaxations of a reference crystal or molecule in each functional, in our DFT code, 8 runs (1 to 2 atoms): 6 to 71 s each on 8 vCPUs (AMD EPYC, AMD EPYC 9755, Intel Xeon).", "a search for single sites' forms with the learned potential PET-OMat-S 1.0, which only proposes structures, 2 runs (108 atoms): 34 to 39 s each on 4 vCPUs (AMD EPYC).", "r²SCAN relaxations of one site, in our DFT code, 2 runs (108 atoms): 105 to 152 s each on 8 vCPUs (AMD EPYC 9755)."]}